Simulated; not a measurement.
{"formula": "Ba2Hf3S8", "space_group": "C2/m", "property": "electronic permittivity and Born charges", "method": {"name": "HSE06 perturbation theory, with the ions held, on the structure from r²SCAN+rVV10", "program": "dft", "known_error": "In our tests of HSE06 on 19 crystals without moments, the electronic permittivity was typically 2% from the measured one, and at worst 35% too low."}, "notes": ["The indices and the reflectance, at normal incidence, hold well below the gap and above the vibrations, and the polarisability is by Clausius and Mossotti's relation. A single permittivity is a mean over directions, and the single index and the reflectance follow from the mean electronic permittivity. The principal indices are listed lowest first, and the birefringence is their spread.", "Tensors have x along a and y in the plane of a and b, and a Born tensor is that of the atom at its site's listed position, with a row for each direction of the field. An element's sites are numbered in the structure's order.", "The structure's stability wasn't tested in HSE06.", "The values leave out spin–orbit coupling.", "The remaining notes are on the crystal's structure and ground state.", "The gap in r²SCAN+rVV10 is typically 20 to 30% too narrow, by our tests."], "structure": {"cell": {"a": 14.876, "b": 7.57, "c": 6.53, "beta": 108.08}, "sites": [["Ba", "4i", 0.2631, 0, 0.8274], ["Hf", "2a", 0, 0, 0], ["Hf", "4h", 0, 0.2617, 0.5], ["S", "4i", 0.0983, 0, 0.3969], ["S", "4i", 0.3909, 0, 0.5355], ["S", "8j", 0.0987, 0.2317, 0.8921]], "relaxed_in": "r²SCAN+rVV10", "starting_structure": "a calculated one from the Alexandria database"}, "values": {"electronic_permittivity": 5.32, "refractive_index": 2.31, "principal_refractive_indices": [2.161, 2.364, 2.387], "birefringence": 0.226, "reflectance_below_the_gap": 0.156, "electronic_polarisability_Å3_per_formula_unit": 49.2, "electronic_permittivity_tensor": [[4.71, 0, -0.19], [0, 5.7, 0], [-0.19, 0, 5.55]], "born_charges_e": [{"site": "Ba", "mean": 2.86, "tensor": [[3.88, 0, 0.54], [0, 2.2, 0], [0.76, 0, 2.5]]}, {"site": "Hf1", "mean": 5.11, "tensor": [[3.99, 0, -2.1], [0, 4.75, 0], [-2.47, 0, 6.58]]}, {"site": "Hf2", "mean": 4.57, "tensor": [[2.41, 0, 0], [0, 6.45, 0], [0.06, 0, 4.87]]}, {"site": "S1", "mean": -2.53, "tensor": [[-1.64, 0, 0.04], [0, -2.8, 0], [0.07, 0, -3.15]]}, {"site": "S2", "mean": -2.47, "tensor": [[-2.34, 0, 0.5], [0, -3.87, 0], [0.48, 0, -1.2]]}, {"site": "S3", "mean": -2.5, "tensor": [[-2.16, -0.65, -0.01], [-0.73, -2.17, 0.54], [-0.06, 0.4, -3.16]]}]}, "ground_state": {"method": "r²SCAN+rVV10", "program": "dft", "energy_above_hull_meV_per_atom": 54, "magnetic_order": "none"}, "run_times": {"this_property": ["HSE06 single point (13 atoms, 16 k-points): 16 s on 16 vCPUs (AMD EPYC).", "HSE06 DFPT permittivity and Born charges with their ground state (13 atoms, 16 k-points, further k-points of its own for the field's response): 2.5 min on 16 vCPUs (AMD EPYC).", "Together these used 45 vCPU-minutes."]}}